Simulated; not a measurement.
{"formula": "KPrPdO3", "space_group": "C2/m", "property": "Seebeck coefficient against doping and temperature", "of": {"carriers": "holes"}, "method": {"name": "Boltzmann equation at a constant relaxation time, on HSE06's bands without spin–orbit coupling, as our own script fitted them to its levels and r²SCAN's", "program": "Our DFT code and BoltzTraP2 26.3.1", "known_error": "In our tests on 16 doped crystals with gaps under 1 eV in r²SCAN, it missed 66 measured coefficients by 20 μV/K in the median, and nine in ten by under 70. Those tests were with spin–orbit coupling."}, "notes": ["BoltzTraP2 interpolated the bands from 640 k-points that symmetry leaves distinct, and misses further points near the edges by about 1 meV.", "Each mass is that of one parabolic band with as many holes and the same conductivity or Seebeck coefficient.", "While one sign of carrier conducts, the coefficient depends on how the relaxation time changes with energy, and not on its length. The second set of values has scattering in proportion to the density of states, which in doped crystals missed measurements by more, nearly always falling short, and sometimes had the wrong sign.", "Doping only moves the Fermi level in the static crystal's bands, which is crude at 10²¹ per cm³. Phonon drag and polarons are left out, and whether the crystal can be so doped or so heated isn't calculated.", "The remaining notes are on the crystal's structure and ground state.", "Pr is calculated as trivalent, with its 4f electrons held in the core, so their moment and levels are left out. Its PAW file is pslibrary's, regenerated with an added f projector that was set by agreement with VASP.", "Pr's filled 4f level can really lie above the anions' bands, and narrow the gap greatly."], "caution": "Some of these results are doubtful; see the notes after them.", "structure": {"cell": {"a": 13.348, "b": 3.966, "c": 7.435, "beta": 105.3}, "sites": [["K", "4i", 0.1425, 0, 0.0652], ["Pr", "4i", 0.1495, 0, 0.5806], ["Pd", "4i", 0.4939, 0, 0.7279], ["O", "4i", 0.0064, 0, 0.3028], ["O", "4i", 0.3332, 0, 0.6359], ["O", "4i", 0.3484, 0, 0.2157]], "relaxed_in": "r²SCAN", "starting_structure": "a measured one from the Crystallography Open Database"}, "values": {"net_doping_per_cm3": [1e+18, 1e+19, 1e+20, 1e+21], "seebeck_coefficient_microvolt_per_K": {"300 K": [751, 552, 354, 152], "600 K": [794, 596, 397, 196], "900 K": [823, 625, 426, 227]}, "seebeck_coefficient_with_scattering_by_density_of_states_microvolt_per_K": {"300 K": [760, 562, 363, 165], "600 K": [803, 605, 406, 204], "900 K": [821, 622, 424, 222]}, "seebeck_coefficient_by_axis_microvolt_per_K": {"best conducting": {"300 K": [752, 553, 354, 153], "600 K": [794, 596, 397, 196], "900 K": [822, 623, 425, 225]}, "second": {"300 K": [734, 536, 336, 125], "600 K": [787, 589, 390, 195], "900 K": [857, 660, 462, 272]}, "third": {"300 K": [734, 536, 339, 154], "600 K": [835, 638, 441, 252], "900 K": [916, 718, 521, 328]}}, "conductivity_over_relaxation_time_1e18_per_ohm_m_s": {"300 K": [0.01, 0.1, 1.0, 10], "600 K": [0.0091, 0.091, 0.9, 8.7], "900 K": [0.0079, 0.079, 0.79, 7.6]}, "conductivity_over_relaxation_time_by_axis_1e18_per_ohm_m_s": {"best conducting": {"300 K": [0.03, 0.3, 3.0, 29], "600 K": [0.026, 0.26, 2.6, 25], "900 K": [0.023, 0.23, 2.3, 22]}, "second": {"300 K": [0.0012, 0.012, 0.12, 1.1], "600 K": [0.00091, 0.0091, 0.09, 0.82], "900 K": [0.00084, 0.0084, 0.083, 0.81]}, "third": {"300 K": [0.00012, 0.0012, 0.011, 0.1], "600 K": [0.00011, 0.0011, 0.011, 0.11], "900 K": [0.00013, 0.0013, 0.013, 0.14]}}, "fermi_level_below_the_valence_band_top_eV": {"300 K": [-0.18, -0.12, -0.06, 0.01], "600 K": [-0.39, -0.27, -0.15, -0.02], "900 K": [-0.62, -0.44, -0.26, -0.07]}, "conductivity_mass_in_electron_masses": {"300 K": [2.7, 2.7, 2.7, 2.8], "600 K": [3.1, 3.1, 3.1, 3.2], "900 K": [3.6, 3.6, 3.6, 3.7]}, "seebeck_mass_in_electron_masses": {"300 K": [7.3, 7.3, 7.2, 6.2], "600 K": [5.1, 5.1, 5.1, 4.6], "900 K": [4.3, 4.3, 4.3, 4.0]}, "highest_power_factor_over_relaxation_time_1e10_W_per_m_K2_s": {"300 K": 24, "600 K": 33, "900 K": 39}, "doping_at_that_power_factor_per_cm3": {"300 K": 7e+20, "600 K": 1e+21, "900 K": 1e+21}, "seebeck_coefficient_at_that_power_factor_microvolt_per_K": {"300 K": 182, "600 K": 196, "900 K": 227}, "gap_of_these_bands_eV": 2.33}, "ground_state": {"method": "r²SCAN", "program": "our DFT code", "energy_above_hull_meV_per_atom": 0, "magnetic_order_without_4f_moments": "none"}, "notes_on_the_results": {"notes": ["The bands are r²SCAN's, corrected by a fit to HSE06's own levels at 81 k-points. Near the edges the fit misses a point that is left out of it by about 7 meV, on average.", "The bands have a gap of 2.33 eV, against a gap of 0.83 eV in r²SCAN. The 4f electrons of Pr are held in the core. That leaves out their moments, which would scatter the carriers, and their levels, which may lie in the gap and trap them.", "Within 0.3 eV of their top, the valence bands have maxima at the zone-boundary point k = (0.5, 0.5, 0) (one valley, shared by 2 bands) and at the zone-boundary point k = (0.5, 0.5, −0.5) (one valley, 0.28 eV lower). Here k is in the reciprocal axes of the conventional cell. Valleys with a barrier of under 15 meV between them count as one.", "These bands leave out spin–orbit coupling, which our DFT code can't give with the PAW files that we made to hold 4f in the core. It would change the coefficient wherever it splits or moves a band's edge, and may well split the holes', which several bands share. In VASP's r²SCAN, the bands have a gap of 0.82 eV with it, and a gap of 0.82 eV without.", "The values without an axis are for grains of all orientations side by side. In so low a symmetry the axes are the conductivity's principal ones, which are found anew at each doping and temperature. It can conduct under 5% as well along the second and along the third as it does at best, so the coefficient there is of little use.", "The highest power factor is sought among the dopings of 10¹⁷ to 10²¹ per cm³ that give the coefficient the carriers' own sign, and leave the Fermi level within 0.5 eV of the gap. At 600 and 900 K it is still rising at one of those limits.", "The remaining notes are on the crystal's structure and ground state.", "In our tests on compounds of Rh, Ir, Pd, Pt or Au with oxygen or a halogen, so narrow a gap in r²SCAN was typically 45 to 65% narrower than HSE06's, which may itself be too wide."]}, "run_times": {"this_property": ["Our DFT code, r²SCAN single point with band energies, 6 runs (12 atoms, 120 k-points): from 5 s (bands at 128 k-points) to 42 s (bands at 127 k-points) on 16 vCPUs, summing to 97 s.", "Our DFT code, r²SCAN single point with band energies, 4 runs (12 atoms, 120 k-points): from 12 s (bands at 30 k-points) to 15 s (bands at 33 k-points) on 4 vCPUs, summing to 54 s.", "Gaussian-process model of a hybrid's correction to the bands, 4 runs: 3 to 4 s each on 4 vCPUs, summing to 14 s.", "Our DFT code, HSE06 single point with band energies, 3 runs (12 atoms, 36 k-points, light settings): from 92 s (bands at 20 k-points) to 2.1 min (bands at 28 k-points) on 16 vCPUs (AMD EPYC), summing to 5.3 min.", "BoltzTraP2, band interpolation and Boltzmann transport (12 atoms, 9 bands, 640 irreducible k-points): 25 s on 4 vCPUs (Intel Xeon).", "BoltzTraP2, band interpolation and search for valleys (12 atoms, 9 bands, 640 irreducible k-points): 23 s on 4 vCPUs (Intel Xeon).", "Together these used 2.0 vCPU-hours."]}}